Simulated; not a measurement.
{"formula": "GaAs", "space_group": "F-43m", "property": "the electronic and static permittivities, Born charges and optical vibrations at Γ", "method": {"name": "a repeat of the dielectric response, starting from the crystal as relaxed in r²SCAN", "program": "VASP 6.6.1; our DFT code", "the_first_calculation_was_run_in": "r²SCAN", "as_run": ["The electronic permittivity wasn't repeated. In r²SCAN the least direct gap is only 0.96 eV, and under 1 eV VASP's response needs more k-points than we give it time for. The ions' part of the permittivity wasn't repeated."], "the_first_calculation_in_general": "Perturbation theory gives the electronic permittivity and, except in most magnets, the Born charges. Where it can't take the ground state's functional, another stands in. Harmonic vibrations give the ions' part. Against measurements, r²SCAN's electronic permittivity was typically 5% off (HSE06's 2%), at worst 31% high or 66% low, and the top frequency 3%. Across 120 crystals, r²SCAN's static permittivity was typically 4% off below 20, and 21% above. Our DFT code gives the electrons' response and force constants. A repeat uses VASP. Our own scripts take slopes where runs give only forces or Berry phases, impose symmetry and sum rules, find the modes, and apply Gonze and Lee's formulas."}, "caution": "Some of these results are doubtful; see the notes after them.", "values": {"lowest_optical_vibration_at_Γ_in_cm⁻¹": 266, "highest_vibration_at_Γ_without_the_longitudinal_shift_in_cm⁻¹": 266}, "structure": {"cell": {"a": 5.666}, "sites": [["Ga", "4a", 0, 0, 0], ["As", "4c", 0.25, 0.25, 0.25]], "relaxed_in": "r²SCAN", "starting_structure": "a measured one from the Crystallography Open Database"}, "notes_on_the_results": {"notes": ["The electronic permittivity wasn't repeated. In r²SCAN the least direct gap is only 0.96 eV, and under 1 eV VASP's response needs more k-points than we give it time for. The ions' part of the permittivity wasn't repeated.", "The Born charges weren't repeated either, so only the lowest and highest transverse frequencies count as repeated.", "VASP calculated the vibrations at Γ from displacements in r²SCAN, for the crystal as our DFT code relaxed it.", "Optical vibrations at Γ in cm⁻¹: 266 (×3). Its kinetic energy is 52% Ga and 48% As. In a polar crystal these are the transverse frequencies."]}, "run_times": {"this_calculation": ["Our DFT code, r²SCAN DFPT Γ-point phonons with their ground state (2 atoms, 8×8×8 k-mesh): 43 s on 4 vCPUs (Intel Xeon)."]}}